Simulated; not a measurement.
{"formula": "CsPO2N2H4", "space_group": "P4_32_12", "property": "relaxed structure and formation energy", "method": {"name": "r²SCAN", "program": "dft", "known_error": "On compounds other than oxides and halides in our tests, it missed measured formation enthalpies by 0.06 eV per atom and volumes by 1.6% on average. Its competing phases and elements may have used one too. Put on one zero, their energies agreed within 0.13 meV per atom in nine of ten, but about one magnetic run in fifty ended in another state."}, "notes": ["The hull is built from a list of measured and predicted phases of these elements, in the same method. Most of those were relaxed by a learned potential and then loosely by DFT, which in a few left the potential's cell as it was.", "The formation energy leaves out zero-point energy, which matters with so much hydrogen, and in our tests those of compounds rich in N–H bonds lay 0.06 to 0.19 eV per atom below their measured enthalpies.", "A label such as H1 counts that element's sites, in the structure's order.", "Our list of phases has no other structure of this formula, so none was compared.", "The gap in r²SCAN is typically 20 to 30% too narrow, by our tests."], "values": {"formation_energy_eV_per_atom": -1.155, "energy_above_hull_meV_per_atom": 0, "cohesive_energy_eV_per_atom": 4.02, "band_gap_eV": 5.39, "gap_is_direct": true, "least_direct_gap_eV": 5.39, "density_g_per_cm3": 3.12, "volume_Å3_per_atom": 12.13, "magnetic_order": "none", "dimensions_of_bonding": 3, "is_polar": false, "nearest_neighbours_Å": {"N–H": 1.02, "P–O": 1.51, "Cs–O": 3.12}, "neighbours": {"Cs": "6 O (2 at 3.12, 2 at 3.16 and 2 at 3.20 Å) and 6 N (2 at 3.54, 2 at 3.61 and 2 at 3.66 Å) [2 more N at 4.06 Å]", "P": "2 O at 1.51 Å (119° apart) and 2 N at 1.69 Å", "O": "1 P at 1.51 Å and 3 Cs (1 at 3.12, 1 at 3.16 and 1 at 3.20 Å)", "N": "2 H at 1.02 Å (109° apart), 1 P at 1.69 Å and 3 Cs (1 at 3.54, 1 at 3.61 and 1 at 3.66 Å)", "H1": "1 N at 1.02 Å, facing 1 O at 2.16 Å (N–H···O 168°)", "H2": "1 N at 1.02 Å, facing 1 N at 2.21 Å (N–H···N 171°)"}, "shortest_distances_of_other_pairs_Å": {"Cs–P": 3.64}, "lowest_mixture_of_other_formulas": [{"formula": "NH4PO2N2H4", "space_group": "P2_1/c", "share_of_atoms": 0.368, "formation_energy_eV_per_atom": -0.801, "structure_is_from": "the Materials Project"}, {"formula": "Cs4P2O7", "space_group": "P6_3/mmc", "share_of_atoms": 0.274, "formation_energy_eV_per_atom": -2.413, "structure_is_by_analogy": true}, {"formula": "NH3", "space_group": "P2_13", "share_of_atoms": 0.253, "formation_energy_eV_per_atom": -0.34, "structure_is_from": "the Materials Project"}, {"formula": "Cs3P6N11", "space_group": "P4_132", "share_of_atoms": 0.105, "formation_energy_eV_per_atom": -0.765, "structure_is_from": "the Materials Project"}], "energy_above_that_mixture_meV_per_atom": -33}, "structure": {"cell": {"a": 5.603, "c": 15.452}, "sites": [["Cs", "4a", 0.1421, 0.1421, 0], ["P", "4a", 0.6015, 0.6015, 0], ["O", "8b", 0.1354, 0.1458, 0.7931], ["N", "8b", 0.1344, 0.691, 0.1717], ["H", "8b", 0.0173, 0.3726, 0.441], ["H", "8b", 0.2139, 0.2177, 0.6136]], "relaxed_in": "r²SCAN", "before_relaxation": {"source": "a calculated one from the Materials Project", "space_group": "P4_32_12", "cell": {"a": 5.656, "c": 15.722}, "sites": [["Cs", "4a", 0.1503, 0.1503, 0], ["P", "4a", 0.6107, 0.6107, 0], ["O", "8b", 0.1251, 0.1549, 0.7934], ["N", "8b", 0.142, 0.6836, 0.172], ["H", "8b", 0.0091, 0.3671, 0.4391], ["H", "8b", 0.2087, 0.2126, 0.6141]]}}, "notes_on_the_results": {"notes": ["DFT reaches this structure both by itself and after a learned potential has taken the relaxation's first steps. No distortion of lower symmetry was looked for, except any that an order of spins or orbitals brings, so the crystal may be unstable against one.", "The formation energy is relative to bcc Cs, black P (measured enthalpies usually start from red P or else from white P, which lies higher), O₂ molecules, N₂ molecules and H₂ molecules.", "The relaxed crystal is itself among the listed phases, one from the Materials Project, and the Materials Project or the COD lists a sample in its space group.", "No moments survive from a start with parallel spins.", "The band gap is direct, at Γ."]}, "run_times": {"relaxation_and_ground_state": ["The learned potential PET-MAD, first guess at the structure, which DFT may not use (40 atoms): 15 s on 4 vCPUs (AMD EPYC).", "r²SCAN single point, 2 runs (40 atoms, 16 k-points, spin-polarised): 50 s each on 4 vCPUs (AMD EPYC).", "r²SCAN single point (40 atoms, 100 k-points): 14 s on 16 vCPUs (AMD EPYC).", "r²SCAN relaxation, 2 runs (40 atoms, 16 k-points): 11 s (5 steps) and 20 s (8 steps) on 16 vCPUs (AMD EPYC).", "r²SCAN single point with band energies (40 atoms, 16 k-points, bands at 24 k-points): 15 s on 16 vCPUs (AMD EPYC).", "r²SCAN single point with band energies (40 atoms, 16 k-points, bands at 3 k-points): 17 s on 4 vCPUs (AMD EPYC).", "Together these used 25 vCPU-minutes."]}}